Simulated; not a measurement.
{"formula": "CaMg2(PO4)2", "space_group": "P-3", "property": "dielectric response", "method": {"name": "r²SCAN perturbation theory, at 0 K", "program": "dft", "known_error": "In our tests against measurements, in r²SCAN, electronic permittivities of main-group and closed-shell compounds were typically 4% too high (65 crystals), and static ones under 20 were 4% off (85, mostly measured at room temperature)."}, "notes": ["The indices and the reflectance, at normal incidence, hold well below the gap and above the vibrations, and the polarisability is by Clausius and Mossotti's relation. A single permittivity is a mean over directions, and the single index and the reflectance follow from the mean electronic permittivity. The principal indices are listed lowest first, and the birefringence is their spread.", "Tensors have x along a and y in the plane of a and b, and a Born tensor is that of the atom at its site's listed position, with a row for each direction of the field. An element's sites are numbered in the structure's order.", "The listed frequencies are harmonic, at Γ and transverse, with each degenerate set given once. Stability away from Γ wasn't calculated.", "The remaining notes are on the crystal's structure and ground state.", "The gap in r²SCAN is typically 20 to 30% too narrow, by our tests."], "values": {"static_permittivity": 6.71, "electronic_permittivity": 2.4, "ionic_permittivity": 4.31, "refractive_index": 1.55, "principal_refractive_indices": [1.55, 1.55, 1.551], "birefringence": 0.001, "reflectance_below_the_gap": 0.047, "electronic_polarisability_Å3_per_formula_unit": 13.2, "static_permittivity_tensor": [[7.59, 0, 0], [0, 7.59, 0], [0, 0, 4.97]], "electronic_permittivity_tensor": [[2.4, 0, 0], [0, 2.4, 0], [0, 0, 2.41]], "born_charges_e": [{"site": "Ca", "mean": 2.46, "tensor": [[2.48, 0.16, 0], [-0.16, 2.48, 0], [0, 0, 2.42]]}, {"site": "Mg", "mean": 2.01, "tensor": [[1.99, -0.06, 0], [0.06, 1.99, 0], [0, 0, 2.05]]}, {"site": "P", "mean": 3.3, "tensor": [[3.26, -0.07, 0], [0.07, 3.26, 0], [0, 0, 3.37]]}, {"site": "O1", "mean": -1.59, "tensor": [[-1.09, 0.02, 0], [-0.02, -1.09, 0], [0, 0, -2.59]]}, {"site": "O2", "mean": -1.65, "tensor": [[-1.65, -0.43, 0.06], [-0.45, -1.95, 0.44], [0.04, 0.42, -1.35]]}], "infrared_active_frequencies_cm-1": [92, 205, 220, 296, 345, 449, 472, 593, 604, 961, 995, 1178], "permittivity_that_each_adds": [1.51, 0.85, 0.4, 0.03, 0.51, 0.22, 0.13, 0.15, 0.08, 0.02, 0.31, 0.11], "other_optical_frequencies_cm-1": [101, 180, 190, 338, 361, 362, 482, 595, 680, 969, 1004, 1197], "highest_polar_longitudinal_frequency_cm-1": 1267}, "structure": {"cell": {"a": 5.152, "c": 7.576}, "sites": [["Ca", "1a", 0, 0, 0], ["Mg", "2d", "1/3", "2/3", 0.2958], ["P", "2d", "1/3", "2/3", 0.7439], ["O", "2d", "1/3", "2/3", 0.5448], ["O", "6g", 0.0411, 0.3946, 0.8137]], "relaxed_in": "r²SCAN", "starting_structure": "a calculated one, made by putting other elements into a structure from the Materials Project or the Crystallography Open Database and relaxing it with the learned potential PET-OMat"}, "ground_state": {"method": "r²SCAN", "program": "dft", "energy_above_hull_meV_per_atom": 26, "magnetic_order": "none"}, "notes_on_the_results": {"notes": ["Of the 4.31 that the ions add to the mean permittivity, 1.51 comes from the vibration at 92 cm⁻¹ (kinetic energy 90% O), 0.85 from that at 205 cm⁻¹ (81% Ca and 13% O) and 0.51 from that at 345 cm⁻¹ (52% O and 46% Mg). The polar vibrations' mean frequency, weighted by what each adds and taken over inverse squares, is 141 cm⁻¹.", "The lowest optical vibration's kinetic energy is 90% O, and the highest one's 64% O and 36% P.", "The structure's symmetry forbids piezoelectricity."]}, "run_times": {"this_property": ["r²SCAN DFPT Γ-point phonons, permittivity and Born charges with their ground state (13 atoms, 75 k-points, further k-points of its own for the field's response): 27 s on 16 vCPUs (Intel Xeon)."]}}